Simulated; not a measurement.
{"formula": "MgAu5Bi", "space_group": "P4/mmm", "property": "electric field gradients and quadrupole couplings", "method": {"name": "r²SCAN", "program": "dft", "known_error": "These runs use's own PAW data, which differ from the ground state's."}, "notes": ["Spin–orbit coupling is left out, which can move the gradients at and beside Au and Bi. In our tests it moved some heavy elements' by next to nothing, and Bi's in Bi₂Se₃ by over half."], "caution": "Some of these results are doubtful; see the notes after them.", "structure": {"cell": {"a": 4.042, "c": 8.7}, "sites": [["Mg", "1a", 0, 0, 0], ["Au", "1c", 0.5, 0.5, 0], ["Au", "4i", 0, 0.5, 0.2389], ["Bi", "1d", 0.5, 0.5, 0.5]], "relaxed_in": "r²SCAN", "starting_structure": "a calculated one from the Alexandria database"}, "values": {"sites": {"Mg": {"Vzz_1e21_V_per_m2": -0.07, "asymmetry": 0.0, "isotope": "25Mg", "quadrupole_coupling_size_MHz": 0.347, "highest_NQR_line_MHz": 0.104}, "Au1": {"Vzz_1e21_V_per_m2": -12.4, "asymmetry": 0.0, "isotope": "197Au", "quadrupole_coupling_size_MHz": 164, "highest_NQR_line_MHz": 82.0}, "Au2": {"Vzz_1e21_V_per_m2": 7.35, "asymmetry": 0.57, "isotope": "197Au", "quadrupole_coupling_size_MHz": 97.3, "highest_NQR_line_MHz": 51.2}, "Bi": {"Vzz_1e21_V_per_m2": 11.5, "asymmetry": 0.0, "Vzz_axis": "along c", "isotope": "209Bi", "quadrupole_coupling_size_MHz": 117, "highest_NQR_line_MHz": 19.6}}}, "ground_state": {"method": "r²SCAN", "program": "dft", "energy_above_hull_meV_per_atom": 60, "magnetic_order": "none"}, "notes_on_the_results": {"notes": ["The gradients are for atoms at rest. Vzz is the tensor's principal value of largest size. A coupling is the size of eQVzz/h, for the isotope's tabulated quadrupole moment Q (Stone, IAEA, INDC(NDS)-0833, 2021, and for Bi arXiv:2503.19488). A site's number counts its element's sites in the structure's order.", "By Löwdin's projections in the DFT code, Bi's p orbital along the axis of Vzz holds 1.11 electrons, and the two across it 1.12 each on average. These counts move charge from anions to cations, so they compare only between sites with like neighbours, and to about 0.03 electron. In our tests an imbalance of under 0.2 electron followed the gradient poorly.", "The gradient at Au1 and Au2 is less sure than the known error says. Those of linear gold(I) were 11 to 38% too small, and those of square-planar gold(III) up to 1.9 mm/s off, most of all where the measured one is near zero.", "At Mg, Au1 and Au2, a coarser mesh of k-points may change the gradient by up to a quarter, or by 0.04 × 10²¹ V/m² where it is small."]}, "run_times": {"this_property": ["r²SCAN single point with electric field gradients (7 atoms, 2,744 k-points): 94 s on 4 vCPUs (Intel Xeon).", "r²SCAN single point with electric field gradients on a coarser k-mesh as a check (7 atoms, 1,210 k-points): 32 s on 4 vCPUs (Intel Xeon).", "r²SCAN single point (7 atoms, 576 k-points): 25 s on 4 vCPUs (AMD EPYC).", "Together these used 10 vCPU-minutes."]}}